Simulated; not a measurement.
{"film": "amorphous InGaZnO₄ of low density (5.53 g/cm³)", "defect": "an oxygen vacancy", "method": "Plane-wave PAW DFT in VASP 6.6.1, with the potentials In_d, Ga_d_GW, Zn, O and H, at 450 eV, in a periodic amorphous cell of about 72 metal atoms, made self-consistent at the one k-point (¼, ¼, ¼). Each run begins with a rough one in PBEsol, which in a charged cell gives a BRMIX warning, as it starts from neutral atoms. Every run is a single point at a structure that r²SCAN relaxed in our DFT code, in a cell that a learned potential had quenched. A defect's structure is a minimum from a search about one site. It needn't be the lowest there, nor its charge the stable one. The cell has one defect for about 100 O, and a uniform background cancels any charge. Its O are matched to the perfect film's by the least movement, which also names any vacant site, and a distance from the defect is from the nearest of that site and its H. r²SCAN and LAK are meta-GGAs, and HSE06 is a screened hybrid. A hyperfine coupling, as ESR or ENDOR sees it, is between the cell's one unpaired electron and a nucleus, with the atoms at rest, scalar relativity and no spin–orbit coupling. It has an isotropic (Fermi contact) part and a dipolar one, and its principal values include both. The core's polarisation is included for O, and left out for the metals. The nuclear g-factors are 5.586 for ¹H, −0.758 for ¹⁷O, 1.231 for ¹¹⁵In, 1.344 for ⁶⁹Ga and 0.350 for ⁶⁷Zn, from PySCF's table. An atom's spin is that within its own sphere, so the atoms' spins add up to less than one, and H's small sphere holds only about 37% of a neutral H atom's. The spread is the share of the atoms over which the spin lies, by the participation ratio of their spins' sizes. The pattern's standard deviation is that in field of all the ESR lines together, resolved splittings included, from the couplings of all the cell's In, Ga and H, taken as those isotopes, over all directions, at a g of 2 and in a much greater field. It isn't one line's width, and where one nucleus gives most of it, ESR may see separate lines. In, Ga and Zn count as bonded to O within 2.65, 2.35 and 2.5 Å, and to H within 2.45, 2.2 and 2.25, and H to O within 1.3.", "film's_making": "The film is modelled by 8 cubic, periodic and stoichiometric cells of 168 atoms, with no surface and no hydrogen of their own. A learned potential cooled each from a melt, at 10 K/ps from 1,900 to 700 K, in a swollen box that it then released, which left it less dense, with wider voids. r²SCAN relaxed the cells to zero pressure, though a cube keeps a shear stress of about 1 GPa, and aged them: it put a vacancy (neutral, and +2) or a proton at each O, or a hydride beside each metal atom, relaxed, undid that and relaxed again, and kept any form that was over 0.04 eV lower with no O–O or metal–metal bond. A wider search can still find lower ones. A sputtered or ALD film isn't made so, and its structure may differ.", "known_errors": "Such a form is almost never the stable one, and many sites have none. Of about 2,100, 99% lay over the mean of the two neighbouring charges in HSE06, and a neutral H atom by 1.7 to 3.2 eV. In eight small radicals in r²SCAN, each element's largest principal values were on average within 3% of those of PySCF with all electrons. In another, whose spin lies in a p orbital of O, r²SCAN's isotropic part there was 50% too large, and HSE06's 4%. At a Zn with spin in its d shell, the core's term that is left out can exceed the isotropic coupling. In six defects' cells in r²SCAN, four k-points moved the largest isotropic coupling by at most 3%, though in three the gap closed, so a larger cell, which wasn't tried, might not hold the electron so. LAK's and HSE06's values are at r²SCAN's structure, and would differ at their own. No second code has repeated a film.", "lab_check": "Against the largest principal values at ten nuclei, of interstitial Zn in ZnSe, H in CaF₂, muonium in MgO and the radicals ZnH, GaO and InO, HSE06's median miss was 5%, with eight within 30%, which passes our bars of 15% and three quarters. r²SCAN's was 5%, and LAK's 6%. But the only Ga and In among them, in GaO and InO, were 46 and 68% too small in HSE06, 30 and 44% in r²SCAN, and 10 and 12% in LAK. We found no measured coupling of a vacancy, or in a film.", "series": "Hyperfine couplings: oxygen vacancies in amorphous InGaZnO₄ of low density (5.53 g/cm³)", "cell": {"name": "cell 4, site 86", "atoms_with_no_defect": "In24 Ga24 Zn24 O96", "side_Å": 13.16, "film's_density_g/cm³": 5.53}, "charge": "+1", "metals_about_the_vacant_site_in_the_perfect_film": "InGaZn", "atoms_within_4_Å_of_the_defect_or_described_below,_by_their_numbers_in_this_cell,_xyz_in_Å": "the vacant site: 0.00 0.00 0.00; Ga 47: -0.92 -0.69 -1.23; Zn 50: -1.17 0.85 1.17; In 16: 1.31 -1.33 1.27; O 106: 0.79 -1.23 -1.83; O 153: 0.10 -0.11 2.45; O 122: 2.53 -0.02 0.25; Ga 31: 2.29 -0.08 -1.60; O 89: -2.32 1.80 -0.14; O 108: -2.09 -2.05 -0.74; O 126: -1.64 0.35 -2.55; O 165: -2.53 -0.44 1.90; O 166: 1.05 -3.09 0.18; Ga 37: -1.72 2.10 -1.93; O 94: -0.06 2.85 -1.82; O 149: -0.86 2.58 2.15; Ga 32: -3.26 -1.69 0.69; Ga 25: 1.22 -3.11 -1.66; In 6: -1.27 -1.49 3.32; O 78: 2.75 1.47 -2.46; In 17: -2.47 -3.85 -1.84", "electrons": "one more than O²⁻, OH⁻, H⁻ and H₂ need", "spin's_spread": {"r²SCAN": 0.047, "LAK": 0.047, "HSE06": 0.042}, "atom_with_the_most_spin_in_its_sphere": {"r²SCAN": "Ga 47", "LAK": "Ga 47", "HSE06": "Ga 47"}, "nuclei,_which_are_any_H_and_the_atoms_with_the_most_spin_or_contact_density": [{"nucleus": "⁶⁹Ga of atom 47", "neighbours": "O at 1.83, 1.85 and 1.90 Å; nearest metal Zn at 2.87 Å", "from_the_defect_Å": 1.69, "in_the_perfect_film": "O at 1.81, 1.83, 1.86 and 1.90 Å; nearest metal Ga at 3.06 Å", "moved_from_there_Å": 0.23, "spin_in_s,_p_and_d": {"r²SCAN": "0.082 0.097 0.010", "LAK": "0.085 0.098 0.009", "HSE06": "0.086 0.101 0.012"}, "isotropic_coupling_MHz": {"r²SCAN": 1586, "LAK": 1643, "HSE06": 1640}, "principal_values_MHz": {"r²SCAN": [1521, 1522, 1717], "LAK": [1572, 1573, 1783], "HSE06": [1571, 1573, 1777]}}, {"nucleus": "¹⁷O of atom 106", "neighbours_(and_how_many_O_each_metal_has)": "Ga at 1.90 Å (3 O), Ga at 1.91 Å (4 O), Ga at 1.93 Å (4 O)", "from_the_defect_Å": 2.35, "in_the_perfect_film": "Ga at 1.89 Å (4 O), Ga at 1.90 Å (4 O), Ga at 1.92 Å (4 O)", "moved_from_there_Å": 0.33, "spin_in_s,_p_and_d": {"r²SCAN": "0.006 0.060 0.000", "LAK": "0.006 0.063 0.000", "HSE06": "0.007 0.059 0.000"}, "isotropic_coupling_MHz": {"r²SCAN": -56.4, "LAK": -57.8, "HSE06": -55.7}, "principal_values_MHz": {"r²SCAN": [-44.0, -44.3, -81.0], "LAK": [-45.6, -46.1, -81.8], "HSE06": [-43.1, -43.6, -80.3]}}, {"nucleus": "¹⁷O of atom 89", "neighbours_(and_how_many_O_each_metal_has)": "Ga at 1.91 Å (4 O), Zn at 1.99 Å (4 O), Zn at 1.99 Å (4 O), Zn at 2.07 Å (4 O)", "from_the_defect_Å": 2.94, "in_the_perfect_film": "Ga at 1.88 Å (4 O), Zn at 1.96 Å (4 O), Zn at 2.01 Å (4 O), Zn at 2.07 Å (5 O)", "moved_from_there_Å": 0.09, "spin_in_s,_p_and_d": {"r²SCAN": "0.005 0.055 0.000", "LAK": "0.005 0.055 0.000", "HSE06": "0.005 0.051 0.000"}, "isotropic_coupling_MHz": {"r²SCAN": -40.4, "LAK": -42.8, "HSE06": -39.9}, "principal_values_MHz": {"r²SCAN": [-29.6, -29.6, -62.0], "LAK": [-32.5, -32.7, -63.4], "HSE06": [-29.6, -29.7, -60.4]}}, {"nucleus": "⁶⁷Zn of atom 50", "neighbours": "O at 1.99, 2.01, 2.01 and 2.05 Å; nearest metal Ga at 2.87 Å", "from_the_defect_Å": 1.87, "in_the_perfect_film": "O at 1.92, 1.98, 2.02, 2.07 and 2.23 Å; nearest metal Zn at 2.90 Å", "moved_from_there_Å": 0.11, "spin_in_s,_p_and_d": {"r²SCAN": "0.010 0.022 0.024", "LAK": "0.009 0.022 0.023", "HSE06": "0.012 0.023 0.020"}, "isotropic_coupling_MHz": {"r²SCAN": 43.8, "LAK": 37.3, "HSE06": 50.7}, "principal_values_MHz": {"r²SCAN": [34.6, 41.0, 55.9], "LAK": [27.9, 33.9, 50.1], "HSE06": [42.0, 47.2, 62.8]}}, {"nucleus": "¹¹⁵In of atom 16", "neighbours": "O at 2.05, 2.06, 2.08 and 2.09 Å; nearest metal In at 3.21 Å", "from_the_defect_Å": 2.26, "in_the_perfect_film": "O at 2.09, 2.10, 2.12, 2.13 and 2.16 Å; nearest metal Ga at 3.16 Å", "moved_from_there_Å": 0.15, "spin_in_s,_p_and_d": {"r²SCAN": "0.006 0.004 0.003", "LAK": "0.004 0.002 0.004", "HSE06": "0.006 0.004 0.003"}, "isotropic_coupling_MHz": {"r²SCAN": 172, "LAK": 112, "HSE06": 157}, "principal_values_MHz": {"r²SCAN": [164, 165, 188], "LAK": [104, 105, 128], "HSE06": [148, 149, 175]}}, {"nucleus": "¹¹⁵In of atom 17", "neighbours": "O at 2.05, 2.07, 2.08, 2.15 and 2.44 Å; nearest metal Zn at 3.00 Å", "from_the_defect_Å": 4.94, "in_the_perfect_film": "O at 2.05, 2.07, 2.08, 2.13 and 2.43 Å; nearest metal Zn at 3.01 Å", "moved_from_there_Å": 0.02, "spin_in_s,_p_and_d": {"r²SCAN": "0.003 0.004 0.001", "LAK": "0.003 0.004 0.001", "HSE06": "0.003 0.004 0.001"}, "isotropic_coupling_MHz": {"r²SCAN": 85.3, "LAK": 73.2, "HSE06": 78.5}, "principal_values_MHz": {"r²SCAN": [80.4, 80.9, 94.5], "LAK": [68.2, 68.7, 82.7], "HSE06": [73.5, 74.0, 88.1]}}], "ESR_pattern's_standard_deviation_mT": {"whole": {"r²SCAN": 66.6, "LAK": 67.2, "HSE06": 68.2}, "without_the_nucleus_that_adds_most": {"r²SCAN": 20.2, "LAK": 14.2, "HSE06": 18.5}}, "run_times": ["r²SCAN single point with spin, and hyperfine couplings, in VASP (167 atoms): 2,387 s on 16 vCPUs (AMD EPYC).", "LAK single point with spin, and hyperfine couplings, in VASP (167 atoms): 2,517 s on 16 vCPUs (Intel Xeon).", "HSE06 single point with spin, and hyperfine couplings, in VASP (167 atoms): 3,530 s on 32 vCPUs (Intel Xeon)."]}